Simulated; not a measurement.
{"formula": "BaMgZnGa", "space_group": "R3m", "property": "electric field gradients and quadrupole couplings", "method": {"name": "r²SCAN", "program": "dft", "known_error": "In our tests on 74 crystals, none a known magnet or with a U, 83 quadrupole couplings lay typically 10% from the measured ones, but small ones can be far off, and in four salts with nearly degenerate d orbitals Fe's Mössbauer splittings were mostly 1.6 to 3 times too large."}, "notes": ["The gradients are for atoms at rest. Vzz is the tensor's principal value of largest size. A coupling is the size of eQVzz/h, for the isotope's tabulated quadrupole moment Q (Stone, IAEA, INDC(NDS)-0833, 2021).", "The gradients are those of the magnetic state, whose order, uneven filling of the orbitals or slight distortion can give a site a gradient or an asymmetry that the structure's symmetry forbids. Where it makes a site's atoms differ, the largest is given. An NQR line leaves out the hyperfine field of that order, which would split it."], "caution": "Some of these results are doubtful; see the notes after them.", "structure": {"cell": {"a": 4.626, "c": 18.031}, "sites": [["Ba", "3a", 0, 0, 0], ["Mg", "3a", 0, 0, 0.4995], ["Zn", "3a", 0, 0, 0.1951], ["Ga", "3a", 0, 0, 0.7979]], "relaxed_in": "r²SCAN", "starting_structure": "a calculated one from the Alexandria database"}, "values": {"sites": {"Ba": {"Vzz_1e21_V_per_m2": -8.71, "asymmetry": 0.0, "isotope": "137Ba", "quadrupole_coupling_size_MHz": 49.7, "highest_NQR_line_MHz": 24.9}, "Mg": {"Vzz_1e21_V_per_m2": 1.9, "asymmetry": 0.0, "isotope": "25Mg", "quadrupole_coupling_size_MHz": 9.14, "highest_NQR_line_MHz": 2.74}, "Zn": {"Vzz_1e21_V_per_m2": 3.11, "asymmetry": 0.0, "isotope": "67Zn", "quadrupole_coupling_size_MHz": 9.17, "highest_NQR_line_MHz": 2.75}, "Ga": {"Vzz_1e21_V_per_m2": 2.25, "asymmetry": 0.0, "Vzz_axis": "along c", "isotope": "69Ga", "quadrupole_coupling_size_MHz": 9.31, "highest_NQR_line_MHz": 4.66}}}, "ground_state": {"method": "r²SCAN", "program": "dft", "energy_above_hull_meV_per_atom": 94, "magnetic_order": "ferromagnetic", "kind_of_order_is_decided_in_this_method": false}, "notes_on_the_results": {"notes": ["By Löwdin's projections, Ga's p orbital along the axis of Vzz holds 1.00 electrons, and the two across it 1.10 each on average. These counts move charge from anions to cations, so they compare only between sites with like neighbours, and to about 0.03 electron. In our tests an imbalance of under 0.2 electron followed the gradient poorly.", "At Ba, Mg and Zn, a coarser mesh of k-points may change the gradient by up to a quarter, or by 0.04 × 10²¹ V/m² where it is small.", "The remaining notes are on the crystal's structure and ground state.", "The magnetic order is undecided, since no order with opposed spins was tried. DFT often gives a metal weak moments that the real one lacks, so this one's may not be real."]}, "run_times": {"this_property": ["r²SCAN single point with electric field gradients, 2 runs (4 atoms, spin-polarised): 85 s (4,000 k-points) and 2.6 min (8,640 k-points) on 16 vCPUs (AMD EPYC).", "r²SCAN single point (4 atoms, 2,646 k-points, spin-polarised): 65 s on 16 vCPUs (AMD EPYC).", "Together these used 81 vCPU-minutes."]}}